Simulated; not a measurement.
{"formula": "CaWO4", "space_group": "I4_1/a", "property": "point defect", "of": {"defect": "N on O's site"}, "method": {"name": "HSE06 supercell at one k-point, with the atoms held where r²SCAN left them after a search in PBEsol, and corrected for its size", "program": "VASP 6.6.1, with our DFT code for the band gap and the permittivities, and pydefect 0.10.1 for the correction", "known_error": "Only two deep acceptors' levels were checked, which were 0.06 and 0.13 eV deeper than measured."}, "notes": ["Charges from +3 to −1 were calculated, in a supercell of 60 atoms whose images lie 10.0 Å apart. There, at one mean-value k-point, away from Γ, VASP relaxed 14 defect structures with PBEsol, and then, with r²SCAN, the best at each charge that the defect held. A relaxation stops, often at its first step in the second functional, once it is predicted to gain under 4 meV more in the first or 8 meV in the second, and that gain is counted. One that runs out of steps may have up to 50 meV left. The size correction (after Kumagai and Oba) uses a static permittivity of 9.3 to 10.9 by axis.", "Only the nearest neighbours are listed, so longer bonds may be left out.", "In such a compound of W, HSE06's gap may be too wide as well as too narrow, and the levels' depths err with it.", "The remaining notes are on the crystal's structure and ground state.", "In a wide-gap oxide of Ti, V, Nb, Ta, Mo or W, the gap in r²SCAN is typically 0 to 15% below the measured edge of absorption, by our tests."], "caution": "Some of these results are doubtful; see the notes after them.", "values": {"host_band_gap_eV": 5.69, "stable_charges": [3, 2, 1, 0, -1], "transition_levels": [{"charges": "+3/+2", "above_valence_band_eV": 0.87, "below_conduction_band_eV": 4.82}, {"charges": "+2/+1", "above_valence_band_eV": 1.57, "below_conduction_band_eV": 4.12}, {"charges": "+1/0", "above_valence_band_eV": 2.03, "below_conduction_band_eV": 3.66}, {"charges": "0/-1", "above_valence_band_eV": 2.27, "below_conduction_band_eV": 3.42}]}, "structure": {"origin_choice": 2, "cell": {"a": 5.243, "c": 11.342}, "sites": [["Ca", "4a", 0, 0.25, 0.125], ["W", "4b", 0, 0.25, 0.625], ["O", "16f", 0.1533, 0.0086, 0.711]], "relaxed_in": "r²SCAN", "starting_structure": "a measured one from the Crystallography Open Database"}, "ground_state": {"method": "r²SCAN", "program": "our DFT code", "energy_above_hull_meV_per_atom": 0, "magnetic_order": "none"}, "notes_on_the_results": {"notes": ["VASP then ran HSE06 on five of the defect's structures and on the perfect cell, with the atoms held. Those are the states that were stable in r²SCAN or might become so, and the hybrid hasn't tested any other charge. The valence-band top is the perfect cell's highest level, moved by r²SCAN's step from its k-point to the true top, and the gap of 5.7 eV is HSE06's by our DFT code. These values leave out spin–orbit coupling, which narrows the ground state's gap by 0.04 eV.", "As the Fermi level rises through the gap, the defect's charge goes from +3 to +2, then +1, then 0, then −1. (+3/+2) lies 0.87 eV above the valence-band top and 4.82 eV below the conduction-band bottom. (+2/+1) lies 1.57 eV above the valence-band top and 4.12 eV below the conduction-band bottom. (+1/0) lies 2.03 eV above the valence-band top and 3.66 eV below the conduction-band bottom. (0/−1) lies 2.27 eV above the valence-band top and 3.42 eV below the conduction-band bottom.", "Counting from the valence-band top, the study from r²SCAN's energies, in the same gap, has (+3/+2) at 0.78 eV; (+2/+1) at 1.51 eV; (+1/0) at 1.72 eV; (0/−1) at 2.28 eV.", "At a charge of −1, it has 1 W at 1.79 Å, where O had 1 W at 1.79 Å, and lies 0.3 Å off the site. At a charge of 0, with one unpaired electron and 63% of the atoms' spin on one N, it has 1 W at 1.86 Å, where O had 1 W at 1.79 Å. At a charge of +1, it has 1 O at 1.46 Å and 1 W at 1.92 Å, where O had 1 W at 1.79 Å, and lies 0.4 Å off the site, and one O atom has moved 1.0 Å towards the defect's site. At a charge of +2, with one unpaired electron and 80% of the atoms' spin on one N and one O, it has 1 O at 1.33 Å, where O had 1 W at 1.79 Å (of which 1 W is now 2.01 Å away), and lies 0.4 Å off the site, and one O atom has moved 1.1 Å towards the defect's site. At a charge of +3, it has 1 O at 1.25 Å, where O had 1 W at 1.79 Å (of which 1 W is now 2.07 Å away), and lies 0.7 Å off the site, and one O atom has moved 1.2 Å towards the defect's site.", "At a charge of +3, HSE06 leaves a force of 1.6 eV/Å, net of any in the perfect cell, on an atom, so that state might gain up to some tenths of an eV by relaxing.", "The remaining notes are on the crystal's structure and ground state.", "An estimate puts this formula's other structure higher. It rests on a stored DFT result in our DFT code's r²SCAN+rVV10, shifted by a fit to the scale of our DFT code's r²SCAN. Only the shift depends on a structure that a learned potential relaxed."]}, "run_times": {"this_property": ["Our DFT code, r²SCAN single point (12 atoms, 75 k-points): 6 s on 4 vCPUs (AMD EPYC).", "Our DFT code, HSE06 single point with band energies (12 atoms, 32 k-points, bands at 1 k-point): 16 s on 16 vCPUs (AMD EPYC).", "Our DFT code, r²SCAN single point with band energies (12 atoms, 128 k-points, bands at 4 k-points): 9 s on 4 vCPUs (AMD EPYC).", "Our DFT code, r²SCAN DFPT Γ-point phonons, permittivity and Born charges with their ground state (12 atoms, 75 k-points, further k-points of its own for the field's response): 15 s on 16 vCPUs (AMD EPYC).", "pydefect, finite-size charge corrections, 19 runs: 2 to 4 s each on 4 vCPUs, summing to 48 s.", "Its runs, timed or not, include those on the perfect crystal, and the semilocal search for the defect's structures."]}}